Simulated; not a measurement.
{"formula": "Cs4Au2HI", "space_group": "Cmcm", "property": "relaxed structure and formation energy", "method": {"name": "r²SCAN+rVV10", "program": "our DFT code"}, "notes": ["A learned potential took the relaxation's first steps, and DFT finished it. No distortion of lower symmetry was looked for, except any that an order of spins or orbitals brings, so the crystal may be unstable against one.", "The values with spin–orbit coupling rest on a further run, with no atom moved. All the others leave it out. In our tests on six compounds, our DFT code and VASP differed by 0.01 eV per atom on average in the coupling's effect on the formation energy.", "The hull is built from a list of measured and predicted phases of these elements, in the same method. Most of those were relaxed by a learned potential and then loosely by DFT, which in a few left the potential's cell as it was.", "In our tests the cohesive energies of 22 transition metals missed by 0.4 eV per atom on average, and a compound carries its elements' errors in proportion.", "A label such as Cs1 counts that element's sites, in the structure's order.", "The formation energy is relative to bcc Cs, fcc Au, H₂ molecules and solid I₂.", "Our list of phases has no other structure of this formula, so none was compared.", "In our tests on compounds of Rh, Ir, Pd, Pt or Au with oxygen or a halogen, the gap in r²SCAN+rVV10 was typically 30 to 50% narrower than HSE06's, which may itself be too wide.", "With spin–orbit coupling a gap in r²SCAN+rVV10 is usually too narrow, so it needn't be nearer the real one than the gap without."], "caution": "Some of these results are doubtful; see the notes after them.", "structure": {"cell": {"a": 5.847, "b": 17.66, "c": 12.131}, "sites": [["Cs", "4a", 0, 0, 0], ["Cs", "4c", 0, 0.5124, 0.25], ["Cs", "8f", 0, 0.2081, 0.5949], ["Au", "8f", 0, 0.393, 0.0125], ["H", "4c", 0, 0.9295, 0.25], ["I", "4c", 0, 0.1778, 0.25]], "relaxed_in": "r²SCAN+rVV10", "before_relaxation": {"source": "a calculated one from the Alexandria database", "space_group": "Cmcm", "cell": {"a": 5.206, "b": 17.409, "c": 17.785}, "sites": [["Cs", "4a", 0, 0, 0], ["Cs", "4c", 0, 0.4364, 0.25], ["Cs", "8f", 0, 0.263, 0.6284], ["Au", "8f", 0, 0.3677, 0.0498], ["H", "4c", 0, 0.8487, 0.25], ["I", "4c", 0, 0.1146, 0.25]]}}, "values": {"formation_energy_eV_per_atom": -0.613, "energy_above_hull_meV_per_atom": 73, "cohesive_energy_eV_per_atom": 2.43, "band_gap_eV": 2.38, "gap_is_direct": false, "least_direct_gap_eV": 2.54, "density_g_per_cm3": 5.59, "volume_Å3_per_atom": 39.15, "magnetic_order": "none", "formation_energy_with_spin_orbit_eV_per_atom": -0.579, "band_gap_with_spin_orbit_eV": 2.27, "least_direct_gap_with_spin_orbit_eV": 2.41, "dimensions_of_bonding": 3, "is_polar": false, "nearest_neighbours_Å": {"Cs–H": 3.07, "Cs–Au": 3.48, "Cs–I": 4.02}, "neighbours": {"Cs1": "2 H at 3.28 Å, 4 Au at 3.48 Å, 6 Cs (2 at 3.85 and 4 at 4.22 Å) and 2 I at 4.37 Å", "Cs2": "2 H at 3.27 Å, 4 Au (2 at 3.57 and 2 at 3.60 Å) and 2 I at 4.13 Å", "Cs3": "1 H at 3.07 Å, 3 Au (1 at 3.52 and 2 at 3.57 Å), 4 Cs (1 at 3.76, 1 at 3.85 and 2 at 4.01 Å) and 3 I (2 at 4.02 and 1 at 4.22 Å)", "Au": "7 Cs at 3.48 to 3.60 Å", "H": "6 Cs (2 at 3.07, 2 at 3.27 and 2 at 3.28 Å)", "I": "10 Cs at 4.02 to 4.37 Å"}, "shortest_distances_of_other_pairs_Å": {"Au–Au": 3.79}, "lowest_mixture_of_other_formulas": [{"formula": "CsAu", "space_group": "Cmcm", "share_of_atoms": 0.5, "formation_energy_eV_per_atom": -0.321, "structure_is_from": "Alexandria"}, {"formula": "CsH", "space_group": "Pm-3m", "share_of_atoms": 0.25, "formation_energy_eV_per_atom": -0.3, "structure_is_from": "the Materials Project"}, {"formula": "CsI", "space_group": "Pm-3m", "share_of_atoms": 0.25, "formation_energy_eV_per_atom": -1.802, "structure_is_from": "the Materials Project"}], "energy_above_that_mixture_meV_per_atom": 73}, "notes_on_the_results": {"notes": ["The crystal's relaxation moved far from the starting structure.", "The CsAu in the mixture lies 4 meV per atom below a measured form, which is in space group Pm-3m (COD 1517937).", "The CsH in the mixture lies 7 meV per atom below a measured form, which is in space group Fm-3m (COD 9008622).", "No moments survive from a start with parallel spins.", "The band gap is indirect, from a point near k = (0.28, 1, 0) to Γ. The least direct gap lies at a point near k = (0, 0.5, 0). Here k is in the reciprocal axes of the conventional cell."], "on_the_method": {"known_error": "On compounds with a large volume per atom in our tests, it missed measured formation enthalpies by 0.06 eV per atom and volumes by 1.7% on average. Its competing phases and elements may have used any of our builds. Put on one zero, their energies agreed within 0.13 meV per atom in nine of ten, but about one magnetic run in fifty ended in another state."}}, "run_times": {"relaxation_and_ground_state": ["The learned potential PET-MAD, first guess at the structure, which DFT may not use (16 atoms): 13 s on 4 vCPUs (AMD EPYC).", "Our DFT code, r²SCAN+rVV10 single point, 2 runs (16 atoms, 12 k-points): 14 s and 27 s (spin-polarised) on 4 vCPUs (Intel Xeon).", "Our DFT code, r²SCAN+rVV10 relaxation, 3 runs (16 atoms): from 6 s (81 k-points, 2 steps) to 48 s (12 k-points, 14 steps) on 16 vCPUs, summing to 72 s.", "Our DFT code, r²SCAN+rVV10 single point with band energies, 2 runs (16 atoms, 16 k-points): 18 s (bands at 29 k-points) and 21 s (bands at 20 k-points) on 16 vCPUs (Intel Xeon).", "Our DFT code, r²SCAN+rVV10+SOC single point with band energies, 2 runs (16 atoms, 12 k-points): 28 s (bands at 12 k-points) and 35 s (with a search for the band edges over many further k-points) on 16 vCPUs (Intel Xeon).", "Together these used 50 vCPU-minutes."]}}